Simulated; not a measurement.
{"material": "amorphous Ga₀.₈Si₀.₂O₁.₁₆N₀.₂₉ on GaN", "family": "amorphous insulators on GaN and silicon carbide", "design": {"channel": "GaN", "host": "Ga", "guest": "Si", "share": 0.2, "nitrogen": 0.2}, "what": "one periodic stack of amorphous Ga₀.₈Si₀.₂O₁.₁₆N₀.₂₉ and GaN(0001), with two interfaces", "formula": "Ga164H18N138O70Si11", "method": "Quenched from the melt with the learned potential PET-MAD, and partly relaxed in r²SCAN with the channel's inner planes held. The barriers use this stack's line-up, HSE06 edges for the channel, and dielectric-dependent PBE0 edges for the vibrating glass. The channel is two mirrored halves, whose backs are capped with hydrogen and face each other across a gap.", "check_against_measurements": {"summary": "Barriers for holes were compared with 18 photoemission values from three groups, mostly of simple oxides on GaN. A change of insulator within one group's values was 0.63 eV off, against 1.03 eV for predicting no change, but among the metal oxides alone it was hardly better than predicting no change. Barriers for electrons failed the same check (1.6 eV off, no better than no change), and oxynitrides, the interface's own dipole and the other properties are unchecked.", "properties": {"barrier for holes": {"bar": "missed, with an error in a change of 0.63 eV, where 0.5 was allowed and predicting no change gives 1.03", "least_change_taken_as_resolved": "0.65 eV"}}, "failed": {"barrier for electrons": "an error in a change of 1.63 eV, against a bar of 0.50 and 1.60 for predicting no change"}}, "known_limit": "Against 12 measured cases on GaN and SiC, ten of this method's conduction edges were within about 0.8 eV, as often high as low. MgO's was about 3 eV too low, and that of an oxide of Al and Ti 1.5 eV too high. So a change in the barrier for electrons between insulators was no better than predicting none.", "caveats": ["By our own rule, a cell is partly crystallised if its cations' strongest Bragg peak is over half a perfect crystal's. Glassy ones have 0.15 to 0.4 of it, and some lie between.", "The hybrid's gaps of these glasses can miss those of real films by about 2 eV either way. Silica's is 9.9 eV against a measured 8.9 (Afanas'ev and Stesmans, 2000), and MgO's barriers on GaN are 2.3 eV for holes and 0.1 for electrons, against a measured 1.2 and 2.8 (Supardan and colleagues, 2019)."], "against_photoemission": "This very pair wasn't compared. In the check's Ga₂O₃ on GaN, the insulator's conduction edge over the channel's valence edge is 0.38 eV below one group's measured value, and the barrier for holes is within 0.1 eV of one group's measured value. Nitrogen moves the valence edge, and this design may miss by another amount.", "quench_ps": 14.1, "partly_crystallised": false, "strongest_bragg_peak_of_the_cations": 0.259, "barriers_ev": {"electrons": 0.595, "holes": 0.604}, "r2scan_gap_at_one_k_point_ev": 1.723, "largest_force_left_ev_angstrom": 0.019, "structure_from_learned_potential": {"lattice_angstrom": [[9.567, 5.524, 0.0], [-9.567, 5.524, 0.0], [0.0, 0.0, 47.275]], "sites_fractional": [["Ga", 0.9996, 0.4927, 0.5917], ["Ga", 0.1673, 0.8298, 0.5914], ["Ga", 0.9966, 0.9947, 0.5903], ["Ga", 0.1649, 0.3261, 0.5958], ["Ga", 0.3311, 0.6601, 0.5921], ["Ga", 0.3314, 0.1592, 0.5922], ["Ga", 0.513, 0.486, 0.5949], ["Ga", 0.6651, 0.8283, 0.5926], ["Ga", 0.4983, 0.9946, 0.5945], ["Ga", 0.6612, 0.3385, 0.595], ["Ga", 0.839, 0.6664, 0.5927], ["Ga", 0.8312, 0.1583, 0.597], ["N", 0.165, 0.6607, 0.5785], ["N", 0.3347, 0.9949, 0.5789], ["N", 0.1645, 0.1636, 0.58], ["N", 0.3383, 0.491, 0.5831], ["N", 0.4994, 0.8285, 0.5798], ["N", 0.494, 0.3215, 0.5772], ["N", 0.6665, 0.6614, 0.5806], ["N", 0.8292, 0.9957, 0.5792], ["N", 0.6677, 0.1685, 0.5835], ["N", 0.8337, 0.4956, 0.5799], ["N", 0.0017, 0.8316, 0.5786], ["N", 0.9982, 0.3228, 0.5811], ["Ga", 0.1664, 0.6661, 0.5378], ["Ga", 0.3341, 0.9999, 0.5382], ["Ga", 0.1672, 0.1672, 0.5385], ["Ga", 0.3343, 0.4978, 0.5397], ["Ga", 0.5, 0.8333, 0.5385], ["Ga", 0.4995, 0.3321, 0.5375], ["Ga", 0.6662, 0.6658, 0.5388], ["Ga", 0.8324, 0.0002, 0.5383], ["Ga", 0.6671, 0.1676, 0.5402], ["Ga", 0.8329, 0.4989, 0.5386], ["Ga", 0.0002, 0.8328, 0.5377], ["Ga", 0.9995, 0.3308, 0.5392], ["N", 0.0, 0.5, 0.525], ["N", 0.1667, 0.8333, 0.525], ["N", 0.0, 0.0, 0.525], ["N", 0.1667, 0.3333, 0.525], ["N", 0.3333, 0.6667, 0.525], ["N", 0.3333, 0.1667, 0.525], ["N", 0.5, 0.5, 0.525], ["N", 0.6667, 0.8333, 0.525], ["N", 0.5, 0.0, 0.525], ["N", 0.6667, 0.3333, 0.525], ["N", 0.8333, 0.6667, 0.525], ["N", 0.8333, 0.1667, 0.525], ["Ga", 0.0, 0.5, 0.4836], ["Ga", 0.1667, 0.8333, 0.4836], ["Ga", 0.0, 0.0, 0.4836], ["Ga", 0.1667, 0.3333, 0.4836], ["Ga", 0.3333, 0.6667, 0.4836], ["Ga", 0.3333, 0.1667, 0.4836], ["Ga", 0.5, 0.5, 0.4836], ["Ga", 0.6667, 0.8333, 0.4836], ["Ga", 0.5, 0.0, 0.4836], ["Ga", 0.6667, 0.3333, 0.4836], ["Ga", 0.8333, 0.6667, 0.4836], ["Ga", 0.8333, 0.1667, 0.4836], ["N", 0.1667, 0.6667, 0.4701], ["N", 0.3333, 1.0, 0.4701], ["N", 0.1667, 0.1667, 0.4701], ["N", 0.3333, 0.5, 0.4701], ["N", 0.5, 0.8333, 0.4701], ["N", 0.5, 0.3333, 0.4701], ["N", 0.6667, 0.6667, 0.4701], ["N", 0.8333, 1.0, 0.4701], ["N", 0.6667, 0.1667, 0.4701], ["N", 0.8333, 0.5, 0.4701], ["N", 0.0, 0.8333, 0.4701], ["N", 1.0, 0.3333, 0.4701], ["Ga", 0.1667, 0.6667, 0.4287], ["Ga", 0.3333, 1.0, 0.4287], ["Ga", 0.1667, 0.1667, 0.4287], ["Ga", 0.3333, 0.5, 0.4287], ["Ga", 0.5, 0.8333, 0.4287], ["Ga", 0.5, 0.3333, 0.4287], ["Ga", 0.6667, 0.6667, 0.4287], ["Ga", 0.8333, 1.0, 0.4287], ["Ga", 0.6667, 0.1667, 0.4287], ["Ga", 0.8333, 0.5, 0.4287], ["Ga", 0.0, 0.8333, 0.4287], ["Ga", 1.0, 0.3333, 0.4287], ["N", 0.0, 0.5, 0.4151], ["N", 0.1667, 0.8333, 0.4151], ["N", 0.0, 0.0, 0.4151], ["N", 0.1667, 0.3333, 0.4151], ["N", 0.3333, 0.6667, 0.4151], ["N", 0.3333, 0.1667, 0.4151], ["N", 0.5, 0.5, 0.4151], ["N", 0.6667, 0.8333, 0.4151], ["N", 0.5, 0.0, 0.4151], ["N", 0.6667, 0.3333, 0.4151], ["N", 0.8333, 0.6667, 0.4151], ["N", 0.8333, 0.1667, 0.4151], ["Ga", 0.0, 0.5, 0.3737], ["Ga", 0.1667, 0.8333, 0.3737], ["Ga", 0.0, 0.0, 0.3737], ["Ga", 0.1667, 0.3333, 0.3737], ["Ga", 0.3333, 0.6667, 0.3737], ["Ga", 0.3333, 0.1667, 0.3737], ["Ga", 0.5, 0.5, 0.3737], ["Ga", 0.6667, 0.8333, 0.3737], ["Ga", 0.5, 0.0, 0.3737], ["Ga", 0.6667, 0.3333, 0.3737], ["Ga", 0.8333, 0.6667, 0.3737], ["Ga", 0.8333, 0.1667, 0.3737], ["N", 0.1667, 0.6667, 0.3602], ["N", 0.3333, 1.0, 0.3602], ["N", 0.1667, 0.1667, 0.3602], ["N", 0.3333, 0.5, 0.3602], ["N", 0.5, 0.8333, 0.3602], ["N", 0.5, 0.3333, 0.3602], ["N", 0.6667, 0.6667, 0.3602], ["N", 0.8333, 1.0, 0.3602], ["N", 0.6667, 0.1667, 0.3602], ["N", 0.8333, 0.5, 0.3602], ["N", 0.0, 0.8333, 0.3602], ["N", 1.0, 0.3333, 0.3602], ["H", 0.3333, 1.0, 0.3386], ["H", 0.1667, 0.1667, 0.3386], ["H", 0.3333, 0.5, 0.3386], ["H", 0.5, 0.8333, 0.3386], ["H", 0.6667, 0.6667, 0.3386], ["H", 0.6667, 0.1667, 0.3386], ["H", 0.8333, 0.5, 0.3386], ["H", 0.0, 0.8333, 0.3386], ["H", 1.0, 0.3333, 0.3386], ["Ga", 0.0102, 0.5068, 0.0014], ["Ga", 0.175, 0.8357, 0.9995], ["Ga", 0.0079, 0.0043, 0.9993], ["Ga", 0.1692, 0.3328, 0.9982], ["Ga", 0.3402, 0.6645, 0.9992], ["Ga", 0.3363, 0.1661, 0.0002], ["Ga", 0.5026, 0.4963, 0.0006], ["Ga", 0.6722, 0.8331, 0.002], ["Ga", 0.5037, 0.9958, 0.0005], ["Ga", 0.6682, 0.3346, 0.0023], ["Ga", 0.8375, 0.666, 0.0014], ["Ga", 0.8358, 0.1691, 0.9979], ["N", 0.1767, 0.6712, 0.0143], ["N", 0.3395, 0.0019, 0.0137], ["N", 0.1708, 0.1691, 0.0131], ["N", 0.3343, 0.4962, 0.0134], ["N", 0.5041, 0.8306, 0.0143], ["N", 0.5007, 0.3304, 0.0148], ["N", 0.6695, 0.6637, 0.0141], ["N", 0.84, 0.0049, 0.0128], ["N", 0.6699, 0.1665, 0.0131], ["N", 0.8384, 0.5006, 0.0145], ["N", 0.0058, 0.8355, 0.0129], ["N", 0.003, 0.3332, 0.0126], ["Ga", 0.1686, 0.6677, 0.055], ["Ga", 0.3341, 0.0003, 0.0548], ["Ga", 0.1673, 0.1675, 0.0546], ["Ga", 0.3329, 0.4994, 0.0545], ["Ga", 0.4997, 0.8324, 0.0551], ["Ga", 0.4995, 0.3328, 0.0554], ["Ga", 0.6666, 0.6658, 0.0552], ["Ga", 0.8348, 0.0015, 0.0545], ["Ga", 0.6674, 0.1662, 0.0547], ["Ga", 0.8343, 0.5003, 0.0555], ["Ga", 0.0014, 0.8341, 0.0546], ["Ga", 0.0005, 0.3328, 0.0543], ["N", 0.0, 0.5, 0.0685], ["N", 0.1667, 0.8333, 0.0685], ["N", 0.0, 0.0, 0.0685], ["N", 0.1667, 0.3333, 0.0685], ["N", 0.3333, 0.6667, 0.0685], ["N", 0.3333, 0.1667, 0.0685], ["N", 0.5, 0.5, 0.0685], ["N", 0.6667, 0.8333, 0.0685], ["N", 0.5, 0.0, 0.0685], ["N", 0.6667, 0.3333, 0.0685], ["N", 0.8333, 0.6667, 0.0685], ["N", 0.8333, 0.1667, 0.0685], ["Ga", 0.0, 0.5, 0.1099], ["Ga", 0.1667, 0.8333, 0.1099], ["Ga", 0.0, 0.0, 0.1099], ["Ga", 0.1667, 0.3333, 0.1099], ["Ga", 0.3333, 0.6667, 0.1099], ["Ga", 0.3333, 0.1667, 0.1099], ["Ga", 0.5, 0.5, 0.1099], ["Ga", 0.6667, 0.8333, 0.1099], ["Ga", 0.5, 0.0, 0.1099], ["Ga", 0.6667, 0.3333, 0.1099], ["Ga", 0.8333, 0.6667, 0.1099], ["Ga", 0.8333, 0.1667, 0.1099], ["N", 0.1667, 0.6667, 0.1234], ["N", 0.3333, 1.0, 0.1234], ["N", 0.1667, 0.1667, 0.1234], ["N", 0.3333, 0.5, 0.1234], ["N", 0.5, 0.8333, 0.1234], ["N", 0.5, 0.3333, 0.1234], ["N", 0.6667, 0.6667, 0.1234], ["N", 0.8333, 1.0, 0.1234], ["N", 0.6667, 0.1667, 0.1234], ["N", 0.8333, 0.5, 0.1234], ["N", 0.0, 0.8333, 0.1234], ["N", 1.0, 0.3333, 0.1234], ["Ga", 0.1667, 0.6667, 0.1648], ["Ga", 0.3333, 1.0, 0.1648], ["Ga", 0.1667, 0.1667, 0.1648], ["Ga", 0.3333, 0.5, 0.1648], ["Ga", 0.5, 0.8333, 0.1648], ["Ga", 0.5, 0.3333, 0.1648], ["Ga", 0.6667, 0.6667, 0.1648], ["Ga", 0.8333, 1.0, 0.1648], ["Ga", 0.6667, 0.1667, 0.1648], ["Ga", 0.8333, 0.5, 0.1648], ["Ga", 0.0, 0.8333, 0.1648], ["Ga", 1.0, 0.3333, 0.1648], ["N", 0.0, 0.5, 0.1784], ["N", 0.1667, 0.8333, 0.1784], ["N", 0.0, 0.0, 0.1784], ["N", 0.1667, 0.3333, 0.1784], ["N", 0.3333, 0.6667, 0.1784], ["N", 0.3333, 0.1667, 0.1784], ["N", 0.5, 0.5, 0.1784], ["N", 0.6667, 0.8333, 0.1784], ["N", 0.5, 0.0, 0.1784], ["N", 0.6667, 0.3333, 0.1784], ["N", 0.8333, 0.6667, 0.1784], ["N", 0.8333, 0.1667, 0.1784], ["Ga", 0.0, 0.5, 0.2198], ["Ga", 0.1667, 0.8333, 0.2198], ["Ga", 0.0, 0.0, 0.2198], ["Ga", 0.1667, 0.3333, 0.2198], ["Ga", 0.3333, 0.6667, 0.2198], ["Ga", 0.3333, 0.1667, 0.2198], ["Ga", 0.5, 0.5, 0.2198], ["Ga", 0.6667, 0.8333, 0.2198], ["Ga", 0.5, 0.0, 0.2198], ["Ga", 0.6667, 0.3333, 0.2198], ["Ga", 0.8333, 0.6667, 0.2198], ["Ga", 0.8333, 0.1667, 0.2198], ["N", 0.1667, 0.6667, 0.2333], ["N", 0.3333, 1.0, 0.2333], ["N", 0.1667, 0.1667, 0.2333], ["N", 0.3333, 0.5, 0.2333], ["N", 0.5, 0.8333, 0.2333], ["N", 0.5, 0.3333, 0.2333], ["N", 0.6667, 0.6667, 0.2333], ["N", 0.8333, 1.0, 0.2333], ["N", 0.6667, 0.1667, 0.2333], ["N", 0.8333, 0.5, 0.2333], ["N", 0.0, 0.8333, 0.2333], ["N", 1.0, 0.3333, 0.2333], ["H", 0.3333, 1.0, 0.2549], ["H", 0.1667, 0.1667, 0.2549], ["H", 0.3333, 0.5, 0.2549], ["H", 0.5, 0.8333, 0.2549], ["H", 0.6667, 0.6667, 0.2549], ["H", 0.6667, 0.1667, 0.2549], ["H", 0.8333, 0.5, 0.2549], ["H", 0.0, 0.8333, 0.2549], ["H", 1.0, 0.3333, 0.2549], ["Ga", 0.3347, 0.4803, 0.8013], ["N", 0.6266, 0.4643, 0.9019], ["O", 0.8443, 0.6674, 0.9614], ["O", 0.0003, 0.1928, 0.7098], ["Si", 0.0607, 0.2826, 0.7967], ["Ga", 0.4704, 0.2913, 0.6534], ["N", 0.3433, 0.4456, 0.8654], ["O", 0.1372, 0.4515, 0.7952], ["Ga", 0.9483, 0.6563, 0.7648], ["N", 0.0194, 0.525, 0.9614], ["Ga", 0.3799, 0.2209, 0.7534], ["O", 0.8326, 0.3723, 0.9203], ["Ga", 0.7631, 0.4206, 0.8896], ["O", 0.6426, 0.6779, 0.7692], ["O", 0.1294, 0.6988, 0.7848], ["O", 0.8059, 0.0349, 0.8685], ["O", 0.1885, 0.1577, 0.8529], ["O", 0.6253, 0.9564, 0.916], ["O", 0.4067, 0.402, 0.6699], ["O", 0.0152, 0.0022, 0.9596], ["Ga", 0.9285, 0.551, 0.6948], ["Ga", 0.6654, 0.6581, 0.8984], ["Ga", 0.2777, 0.7833, 0.7603], ["Ga", 0.3328, 0.9865, 0.9353], ["Si", 0.5285, 0.1289, 0.7082], ["O", 0.4765, 0.9681, 0.6332], ["O", 0.321, 0.827, 0.6735], ["N", 0.6304, 0.7247, 0.8625], ["O", 0.1341, 0.4928, 0.915], ["O", 0.6643, 0.6063, 0.6716], ["O", 0.1535, 0.3222, 0.9574], ["O", 0.5204, 0.9771, 0.9619], ["O", 0.8961, 0.5267, 0.7337], ["N", 0.3879, 0.089, 0.7303], ["O", 0.032, 0.4954, 0.6301], ["Ga", 0.5543, 0.8911, 0.7399], ["O", 0.4591, 0.8222, 0.8645], ["O", 0.0629, 0.1572, 0.9036], ["Ga", 0.2568, 0.0549, 0.8719], ["N", 0.3524, 0.6558, 0.9587], ["Ga", 0.782, 0.7941, 0.837], ["N", 0.3744, 0.7081, 0.7356], ["O", 0.9216, 0.8072, 0.7679], ["N", 0.1949, 0.8754, 0.858], ["O", 0.3852, 0.4837, 0.765], ["O", 0.1823, 0.799, 0.7283], ["Ga", 0.6323, 0.8907, 0.8801], ["O", 0.4705, 0.6834, 0.6749], ["N", 0.7565, 0.9492, 0.7507], ["Si", 0.8255, 0.5123, 0.8186], ["O", 0.689, 0.1898, 0.7697], ["Ga", 0.1655, 0.292, 0.8735], ["O", 0.6711, 0.2706, 0.7157], ["O", 0.005, 0.9311, 0.72], ["N", 0.8282, 0.8221, 0.9097], ["O", 0.3162, 0.6644, 0.6307], ["O", 0.9484, 0.8923, 0.8574], ["Ga", 0.853, 0.8365, 0.9474], ["O", 0.4828, 0.4617, 0.9624], ["O", 0.7903, 0.885, 0.8045], ["Si", 0.7406, 0.5477, 0.6504], ["N", 0.8608, 0.934, 0.6784], ["Ga", 0.9277, 0.9841, 0.8884], ["O", 0.3474, 0.3292, 0.9187], ["N", 0.4424, 0.2163, 0.8588], ["O", 0.2102, 0.8405, 0.9612], ["Si", 0.8308, 0.978, 0.6455], ["O", 0.2011, 0.2751, 0.8048], ["Ga", 0.4273, 0.6363, 0.8541], ["Ga", 0.5302, 0.8055, 0.9422], ["Ga", 0.2054, 0.9867, 0.7167], ["O", 0.2984, 0.814, 0.9147], ["O", 0.3587, 0.6413, 0.8173], ["Ga", 0.4686, 0.811, 0.6507], ["O", 0.4563, 0.9195, 0.7721], ["O", 0.6771, 0.8543, 0.6325], ["O", 0.3805, 0.1552, 0.7916], ["Ga", 0.3683, 0.5017, 0.9393], ["Si", 0.1177, 0.2679, 0.7338], ["N", 0.8999, 0.1894, 0.8108], ["Ga", 0.0036, 0.7562, 0.86], ["Ga", 0.6013, 0.5048, 0.781], ["N", 0.1595, 0.9967, 0.6765], ["O", 0.0176, 0.327, 0.8655], ["O", 0.8545, 0.6642, 0.8321], ["O", 0.8517, 0.6735, 0.6308], ["Si", 0.5959, 0.2311, 0.8462], ["O", 0.7949, 0.4587, 0.668], ["O", 0.8367, 0.1243, 0.6362], ["Si", 0.3697, 0.5471, 0.7359], ["Ga", 0.8775, 0.005, 0.7159], ["Ga", 0.4535, 0.3765, 0.8812], ["O", 0.5136, 0.1547, 0.9254], ["O", 0.4749, 0.4363, 0.812], ["Ga", 0.0057, 0.3612, 0.9425], ["Ga", 0.8513, 0.1955, 0.8484], ["Ga", 0.3181, 0.9865, 0.6531], ["O", 0.2088, 0.433, 0.7257], ["O", 0.3297, 0.159, 0.9606], ["Ga", 0.0565, 0.4988, 0.8807], ["N", 0.1055, 0.5577, 0.6824], ["O", 0.1416, 0.2964, 0.6387], ["Ga", 0.1983, 0.6719, 0.9431], ["Ga", 0.1615, 0.676, 0.6472], ["O", 0.509, 0.6533, 0.9171], ["O", 0.8342, 0.1955, 0.9574], ["O", 0.9412, 0.5814, 0.8817], ["Ga", 0.1769, 0.1538, 0.9351], ["O", 0.9573, 0.7254, 0.6847], ["Si", 0.9833, 0.8802, 0.6859], ["N", 0.7864, 0.5073, 0.7838], ["O", 0.4769, 0.1465, 0.6756], ["Ga", 0.503, 0.3198, 0.9406], ["O", 0.1982, 0.6222, 0.8579], ["O", 0.6897, 0.8301, 0.9633], ["O", 0.6841, 0.3924, 0.8342], ["O", 0.5567, 0.3712, 0.7538], ["O", 0.9798, 0.9977, 0.6299], ["N", 0.6098, 0.4229, 0.6275], ["O", 0.5736, 0.1087, 0.8249], ["Ga", 0.1555, 0.1281, 0.6494], ["Ga", 0.257, 0.7074, 0.7044], ["O", 0.9616, 0.5035, 0.8269], ["Ga", 0.0889, 0.4104, 0.6571], ["O", 0.4892, 0.5509, 0.7159], ["Ga", 0.5118, 0.0932, 0.7883], ["Ga", 0.8044, 0.1126, 0.7765], ["O", 0.2149, 0.2007, 0.7401], ["Ga", 0.7261, 0.3649, 0.7495], ["Si", 0.785, 0.8228, 0.7732], ["Si", 0.5071, 0.5609, 0.6815], ["Ga", 0.2933, 0.8034, 0.8753], ["Ga", 0.1538, 0.5989, 0.8172], ["Ga", 0.6566, 0.1193, 0.9373], ["O", 0.5606, 0.9973, 0.7096], ["O", 0.171, 0.8291, 0.6304], ["O", 0.2265, 0.0387, 0.9116], ["N", 0.3193, 0.1475, 0.632], ["O", 0.669, 0.3633, 0.9634], ["O", 0.016, 0.2333, 0.7629], ["Ga", 0.8437, 0.5006, 0.9493], ["O", 0.7206, 0.2455, 0.8683], ["Ga", 0.3422, 0.2441, 0.8242]]}, "structure_after_r2scan": {"lattice_angstrom": [[9.567, 5.524, 0.0], [-9.567, 5.524, 0.0], [0.0, 0.0, 47.275]], "sites_fractional": [["Ga", 0.9981, 0.4954, 0.5917], ["Ga", 0.1661, 0.8327, 0.5915], ["Ga", 0.995, 0.9972, 0.5906], ["Ga", 0.1629, 0.329, 0.5961], ["Ga", 0.3295, 0.6631, 0.5926], ["Ga", 0.3295, 0.1622, 0.5924], ["Ga", 0.5118, 0.4891, 0.5953], ["Ga", 0.6645, 0.8313, 0.5927], ["Ga", 0.4968, 0.9974, 0.5946], ["Ga", 0.6594, 0.3415, 0.5952], ["Ga", 0.8371, 0.6689, 0.5928], ["Ga", 0.8296, 0.1614, 0.5967], ["N", 0.1638, 0.6634, 0.5786], ["N", 0.3333, 0.9979, 0.579], ["N", 0.1626, 0.1663, 0.58], ["N", 0.3368, 0.494, 0.5835], ["N", 0.498, 0.8311, 0.58], ["N", 0.4929, 0.3243, 0.5773], ["N", 0.6651, 0.6639, 0.5804], ["N", 0.8284, 0.9987, 0.579], ["N", 0.6661, 0.171, 0.5833], ["N", 0.832, 0.4981, 0.58], ["N", 0.0003, 0.8342, 0.5787], ["N", 0.9972, 0.326, 0.581], ["Ga", 0.1664, 0.6665, 0.538], ["Ga", 0.334, 0.0002, 0.5383], ["Ga", 0.1668, 0.1676, 0.5386], ["Ga", 0.3342, 0.4982, 0.54], ["Ga", 0.4999, 0.8336, 0.5387], ["Ga", 0.4993, 0.3323, 0.5376], ["Ga", 0.6659, 0.6661, 0.5389], ["Ga", 0.8324, 0.0005, 0.5383], ["Ga", 0.6669, 0.168, 0.5402], ["Ga", 0.8327, 0.4992, 0.5387], ["Ga", 1.0, 0.8332, 0.5379], ["Ga", 0.9995, 0.3312, 0.5392], ["N", 0.0, 0.5, 0.525], ["N", 0.1667, 0.8333, 0.525], ["N", 0.0, 0.0, 0.525], ["N", 0.1667, 0.3333, 0.525], ["N", 0.3333, 0.6667, 0.525], ["N", 0.3333, 0.1667, 0.525], ["N", 0.5, 0.5, 0.525], ["N", 0.6667, 0.8333, 0.525], ["N", 0.5, 0.0, 0.525], ["N", 0.6667, 0.3333, 0.525], ["N", 0.8333, 0.6667, 0.525], ["N", 0.8333, 0.1667, 0.525], ["Ga", 0.0, 0.5, 0.4836], ["Ga", 0.1667, 0.8333, 0.4836], ["Ga", 0.0, 0.0, 0.4836], ["Ga", 0.1667, 0.3333, 0.4836], ["Ga", 0.3333, 0.6667, 0.4836], ["Ga", 0.3333, 0.1667, 0.4836], ["Ga", 0.5, 0.5, 0.4836], ["Ga", 0.6667, 0.8333, 0.4836], ["Ga", 0.5, 0.0, 0.4836], ["Ga", 0.6667, 0.3333, 0.4836], ["Ga", 0.8333, 0.6667, 0.4836], ["Ga", 0.8333, 0.1667, 0.4836], ["N", 0.1667, 0.6667, 0.4701], ["N", 0.3333, 1.0, 0.4701], ["N", 0.1667, 0.1667, 0.4701], ["N", 0.3333, 0.5, 0.4701], ["N", 0.5, 0.8333, 0.4701], ["N", 0.5, 0.3333, 0.4701], ["N", 0.6667, 0.6667, 0.4701], ["N", 0.8333, 1.0, 0.4701], ["N", 0.6667, 0.1667, 0.4701], ["N", 0.8333, 0.5, 0.4701], ["N", 0.0, 0.8333, 0.4701], ["N", 1.0, 0.3333, 0.4701], ["Ga", 0.1667, 0.6667, 0.4287], ["Ga", 0.3333, 1.0, 0.4287], ["Ga", 0.1667, 0.1667, 0.4287], ["Ga", 0.3333, 0.5, 0.4287], ["Ga", 0.5, 0.8333, 0.4287], ["Ga", 0.5, 0.3333, 0.4287], ["Ga", 0.6667, 0.6667, 0.4287], ["Ga", 0.8333, 1.0, 0.4287], ["Ga", 0.6667, 0.1667, 0.4287], ["Ga", 0.8333, 0.5, 0.4287], ["Ga", 0.0, 0.8333, 0.4287], ["Ga", 1.0, 0.3333, 0.4287], ["N", 0.0, 0.5, 0.4151], ["N", 0.1667, 0.8333, 0.4151], ["N", 0.0, 0.0, 0.4151], ["N", 0.1667, 0.3333, 0.4151], ["N", 0.3333, 0.6667, 0.4151], ["N", 0.3333, 0.1667, 0.4151], ["N", 0.5, 0.5, 0.4151], ["N", 0.6667, 0.8333, 0.4151], ["N", 0.5, 0.0, 0.4151], ["N", 0.6667, 0.3333, 0.4151], ["N", 0.8333, 0.6667, 0.4151], ["N", 0.8333, 0.1667, 0.4151], ["Ga", 0.0, 0.5, 0.3737], ["Ga", 0.1667, 0.8333, 0.3737], ["Ga", 0.0, 0.0, 0.3737], ["Ga", 0.1667, 0.3333, 0.3737], ["Ga", 0.3333, 0.6667, 0.3737], ["Ga", 0.3333, 0.1667, 0.3737], ["Ga", 0.5, 0.5, 0.3737], ["Ga", 0.6667, 0.8333, 0.3737], ["Ga", 0.5, 0.0, 0.3737], ["Ga", 0.6667, 0.3333, 0.3737], ["Ga", 0.8333, 0.6667, 0.3737], ["Ga", 0.8333, 0.1667, 0.3737], ["N", 0.1667, 0.6667, 0.3602], ["N", 0.3333, 1.0, 0.3602], ["N", 0.1667, 0.1667, 0.3602], ["N", 0.3333, 0.5, 0.3602], ["N", 0.5, 0.8333, 0.3602], ["N", 0.5, 0.3333, 0.3602], ["N", 0.6667, 0.6667, 0.3602], ["N", 0.8333, 1.0, 0.3602], ["N", 0.6667, 0.1667, 0.3602], ["N", 0.8333, 0.5, 0.3602], ["N", 0.0, 0.8333, 0.3602], ["N", 1.0, 0.3333, 0.3602], ["H", 0.3333, 1.0, 0.3386], ["H", 0.1667, 0.1667, 0.3386], ["H", 0.3333, 0.5, 0.3386], ["H", 0.5, 0.8333, 0.3386], ["H", 0.6667, 0.6667, 0.3386], ["H", 0.6667, 0.1667, 0.3386], ["H", 0.8333, 0.5, 0.3386], ["H", 0.0, 0.8333, 0.3386], ["H", 1.0, 0.3333, 0.3386], ["Ga", 0.0084, 0.5085, 0.0013], ["Ga", 0.1738, 0.8379, 0.9996], ["Ga", 0.0057, 0.0055, 0.999], ["Ga", 0.166, 0.3328, 0.9982], ["Ga", 0.3382, 0.6658, 0.9989], ["Ga", 0.3341, 0.1676, 0.0001], ["Ga", 0.5012, 0.4981, 0.0007], ["Ga", 0.6715, 0.8348, 0.0016], ["Ga", 0.5032, 0.9969, 0.0009], ["Ga", 0.6663, 0.3361, 0.002], ["Ga", 0.8363, 0.6681, 0.001], ["Ga", 0.8338, 0.1712, 0.9976], ["N", 0.1755, 0.673, 0.0142], ["N", 0.339, 0.004, 0.0136], ["N", 0.1687, 0.1697, 0.0132], ["N", 0.3323, 0.4971, 0.0131], ["N", 0.503, 0.8308, 0.0144], ["N", 0.499, 0.3319, 0.0146], ["N", 0.6687, 0.6655, 0.014], ["N", 0.8385, 0.007, 0.0127], ["N", 0.6691, 0.1688, 0.0132], ["N", 0.8367, 0.5023, 0.0143], ["N", 0.0045, 0.8372, 0.0129], ["N", 0.0012, 0.3347, 0.0126], ["Ga", 0.1686, 0.668, 0.0549], ["Ga", 0.3341, 0.0006, 0.0548], ["Ga", 0.1669, 0.1675, 0.0545], ["Ga", 0.3325, 0.4995, 0.0544], ["Ga", 0.4996, 0.8323, 0.0551], ["Ga", 0.4993, 0.3329, 0.0554], ["Ga", 0.6667, 0.6661, 0.0551], ["Ga", 0.8346, 0.0019, 0.0543], ["Ga", 0.6675, 0.1668, 0.0547], ["Ga", 0.834, 0.5006, 0.0553], ["Ga", 0.001, 0.8342, 0.0545], ["Ga", 0.0001, 0.3329, 0.0542], ["N", 0.0, 0.5, 0.0685], ["N", 0.1667, 0.8333, 0.0685], ["N", 0.0, 0.0, 0.0685], ["N", 0.1667, 0.3333, 0.0685], ["N", 0.3333, 0.6667, 0.0685], ["N", 0.3333, 0.1667, 0.0685], ["N", 0.5, 0.5, 0.0685], ["N", 0.6667, 0.8333, 0.0685], ["N", 0.5, 0.0, 0.0685], ["N", 0.6667, 0.3333, 0.0685], ["N", 0.8333, 0.6667, 0.0685], ["N", 0.8333, 0.1667, 0.0685], ["Ga", 0.0, 0.5, 0.1099], ["Ga", 0.1667, 0.8333, 0.1099], ["Ga", 0.0, 0.0, 0.1099], ["Ga", 0.1667, 0.3333, 0.1099], ["Ga", 0.3333, 0.6667, 0.1099], ["Ga", 0.3333, 0.1667, 0.1099], ["Ga", 0.5, 0.5, 0.1099], ["Ga", 0.6667, 0.8333, 0.1099], ["Ga", 0.5, 0.0, 0.1099], ["Ga", 0.6667, 0.3333, 0.1099], ["Ga", 0.8333, 0.6667, 0.1099], ["Ga", 0.8333, 0.1667, 0.1099], ["N", 0.1667, 0.6667, 0.1234], ["N", 0.3333, 1.0, 0.1234], ["N", 0.1667, 0.1667, 0.1234], ["N", 0.3333, 0.5, 0.1234], ["N", 0.5, 0.8333, 0.1234], ["N", 0.5, 0.3333, 0.1234], ["N", 0.6667, 0.6667, 0.1234], ["N", 0.8333, 1.0, 0.1234], ["N", 0.6667, 0.1667, 0.1234], ["N", 0.8333, 0.5, 0.1234], ["N", 0.0, 0.8333, 0.1234], ["N", 1.0, 0.3333, 0.1234], ["Ga", 0.1667, 0.6667, 0.1648], ["Ga", 0.3333, 1.0, 0.1648], ["Ga", 0.1667, 0.1667, 0.1648], ["Ga", 0.3333, 0.5, 0.1648], ["Ga", 0.5, 0.8333, 0.1648], ["Ga", 0.5, 0.3333, 0.1648], ["Ga", 0.6667, 0.6667, 0.1648], ["Ga", 0.8333, 1.0, 0.1648], ["Ga", 0.6667, 0.1667, 0.1648], ["Ga", 0.8333, 0.5, 0.1648], ["Ga", 0.0, 0.8333, 0.1648], ["Ga", 1.0, 0.3333, 0.1648], ["N", 0.0, 0.5, 0.1784], ["N", 0.1667, 0.8333, 0.1784], ["N", 0.0, 0.0, 0.1784], ["N", 0.1667, 0.3333, 0.1784], ["N", 0.3333, 0.6667, 0.1784], ["N", 0.3333, 0.1667, 0.1784], ["N", 0.5, 0.5, 0.1784], ["N", 0.6667, 0.8333, 0.1784], ["N", 0.5, 0.0, 0.1784], ["N", 0.6667, 0.3333, 0.1784], ["N", 0.8333, 0.6667, 0.1784], ["N", 0.8333, 0.1667, 0.1784], ["Ga", 0.0, 0.5, 0.2198], ["Ga", 0.1667, 0.8333, 0.2198], ["Ga", 0.0, 0.0, 0.2198], ["Ga", 0.1667, 0.3333, 0.2198], ["Ga", 0.3333, 0.6667, 0.2198], ["Ga", 0.3333, 0.1667, 0.2198], ["Ga", 0.5, 0.5, 0.2198], ["Ga", 0.6667, 0.8333, 0.2198], ["Ga", 0.5, 0.0, 0.2198], ["Ga", 0.6667, 0.3333, 0.2198], ["Ga", 0.8333, 0.6667, 0.2198], ["Ga", 0.8333, 0.1667, 0.2198], ["N", 0.1667, 0.6667, 0.2333], ["N", 0.3333, 1.0, 0.2333], ["N", 0.1667, 0.1667, 0.2333], ["N", 0.3333, 0.5, 0.2333], ["N", 0.5, 0.8333, 0.2333], ["N", 0.5, 0.3333, 0.2333], ["N", 0.6667, 0.6667, 0.2333], ["N", 0.8333, 1.0, 0.2333], ["N", 0.6667, 0.1667, 0.2333], ["N", 0.8333, 0.5, 0.2333], ["N", 0.0, 0.8333, 0.2333], ["N", 1.0, 0.3333, 0.2333], ["H", 0.3333, 1.0, 0.2549], ["H", 0.1667, 0.1667, 0.2549], ["H", 0.3333, 0.5, 0.2549], ["H", 0.5, 0.8333, 0.2549], ["H", 0.6667, 0.6667, 0.2549], ["H", 0.6667, 0.1667, 0.2549], ["H", 0.8333, 0.5, 0.2549], ["H", 0.0, 0.8333, 0.2549], ["H", 1.0, 0.3333, 0.2549], ["Ga", 0.3235, 0.4944, 0.8012], ["N", 0.6198, 0.4742, 0.9012], ["O", 0.843, 0.6708, 0.961], ["O", 0.9937, 0.2052, 0.7096], ["Si", 0.0511, 0.2959, 0.7967], ["Ga", 0.4651, 0.2999, 0.6536], ["N", 0.3353, 0.4591, 0.866], ["O", 0.126, 0.465, 0.7953], ["Ga", 0.9403, 0.6736, 0.7652], ["N", 0.0163, 0.5278, 0.9614], ["Ga", 0.3723, 0.2368, 0.7538], ["O", 0.8286, 0.3811, 0.9195], ["Ga", 0.7566, 0.4319, 0.8896], ["O", 0.6332, 0.6925, 0.7672], ["O", 0.1208, 0.7137, 0.7849], ["O", 0.7956, 0.048, 0.8686], ["O", 0.1796, 0.1725, 0.8529], ["O", 0.6222, 0.9634, 0.9158], ["O", 0.4016, 0.4144, 0.6683], ["O", 0.011, 0.0051, 0.9594], ["Ga", 0.924, 0.5628, 0.6955], ["Ga", 0.663, 0.6696, 0.8975], ["Ga", 0.2707, 0.7961, 0.7607], ["Ga", 0.3162, 0.9911, 0.9344], ["Si", 0.523, 0.144, 0.7089], ["O", 0.4745, 0.9768, 0.6333], ["O", 0.3157, 0.8366, 0.6737], ["N", 0.622, 0.7375, 0.8624], ["O", 0.1278, 0.4987, 0.9147], ["O", 0.6597, 0.6099, 0.6721], ["O", 0.1424, 0.3178, 0.9577], ["O", 0.529, 0.9786, 0.9631], ["O", 0.8903, 0.5432, 0.7342], ["N", 0.382, 0.1057, 0.7307], ["O", 0.029, 0.5007, 0.63], ["Ga", 0.5468, 0.9051, 0.7401], ["O", 0.4479, 0.8333, 0.8645], ["O", 0.0533, 0.1698, 0.9039], ["Ga", 0.2471, 0.0683, 0.8713], ["N", 0.3496, 0.6603, 0.9583], ["Ga", 0.7729, 0.808, 0.8367], ["N", 0.3678, 0.7213, 0.7355], ["O", 0.9121, 0.8238, 0.7685], ["N", 0.1833, 0.888, 0.858], ["O", 0.3765, 0.4983, 0.765], ["O", 0.1775, 0.8138, 0.7286], ["Ga", 0.6218, 0.902, 0.8793], ["O", 0.4765, 0.6996, 0.6746], ["N", 0.7495, 0.9646, 0.7505], ["Si", 0.8135, 0.5257, 0.8185], ["O", 0.6802, 0.2056, 0.7702], ["Ga", 0.1567, 0.3059, 0.8737], ["O", 0.6635, 0.2878, 0.7163], ["O", 0.0002, 0.944, 0.7203], ["N", 0.8347, 0.8278, 0.9082], ["O", 0.3117, 0.6733, 0.631], ["O", 0.9409, 0.911, 0.856], ["Ga", 0.8524, 0.8393, 0.9463], ["O", 0.483, 0.4685, 0.9624], ["O", 0.7704, 0.8939, 0.8043], ["Si", 0.7369, 0.5533, 0.6506], ["N", 0.8575, 0.9453, 0.6785], ["Ga", 0.9187, 0.997, 0.8881], ["O", 0.343, 0.3396, 0.9189], ["N", 0.433, 0.2287, 0.8587], ["O", 0.2085, 0.8463, 0.9613], ["Si", 0.829, 0.9862, 0.6453], ["O", 0.1921, 0.2892, 0.8045], ["Ga", 0.419, 0.6482, 0.8539], ["Ga", 0.5308, 0.8147, 0.9428], ["Ga", 0.2004, 0.0021, 0.7173], ["O", 0.2847, 0.8197, 0.9141], ["O", 0.3493, 0.6552, 0.8174], ["Ga", 0.4607, 0.8206, 0.6514], ["O", 0.4486, 0.9342, 0.772], ["O", 0.6794, 0.8621, 0.6318], ["O", 0.3732, 0.1711, 0.7918], ["Ga", 0.3751, 0.5143, 0.9388], ["Si", 0.1093, 0.2816, 0.7339], ["N", 0.8904, 0.2014, 0.8106], ["Ga", 0.991, 0.7712, 0.8612], ["Ga", 0.5909, 0.5218, 0.7809], ["N", 0.1551, 0.0076, 0.6769], ["O", 0.0089, 0.3397, 0.865], ["O", 0.8409, 0.6747, 0.8332], ["O", 0.8468, 0.6788, 0.6307], ["Si", 0.586, 0.2436, 0.8458], ["O", 0.7947, 0.4676, 0.6681], ["O", 0.8353, 0.1326, 0.6359], ["Si", 0.3617, 0.5598, 0.7356], ["Ga", 0.8718, 0.0174, 0.716], ["Ga", 0.4456, 0.3883, 0.8813], ["O", 0.504, 0.1542, 0.9265], ["O", 0.4655, 0.4528, 0.812], ["Ga", 0.0023, 0.365, 0.9422], ["Ga", 0.8418, 0.2083, 0.8481], ["Ga", 0.3118, 0.995, 0.6537], ["O", 0.2002, 0.4464, 0.7256], ["O", 0.3232, 0.1658, 0.9606], ["Ga", 0.047, 0.5094, 0.8811], ["N", 0.1004, 0.5677, 0.6825], ["O", 0.1373, 0.304, 0.6388], ["Ga", 0.1947, 0.6759, 0.9427], ["Ga", 0.1549, 0.6823, 0.6475], ["O", 0.5115, 0.6657, 0.9173], ["O", 0.8296, 0.202, 0.9572], ["O", 0.9329, 0.5929, 0.8818], ["Ga", 0.1682, 0.1663, 0.9354], ["O", 0.9543, 0.7371, 0.6848], ["Si", 0.9789, 0.8914, 0.6863], ["N", 0.7769, 0.5259, 0.7837], ["O", 0.4712, 0.1574, 0.676], ["Ga", 0.4965, 0.3229, 0.9409], ["O", 0.1858, 0.6329, 0.8577], ["O", 0.6899, 0.8317, 0.9629], ["O", 0.6702, 0.4017, 0.8327], ["O", 0.5482, 0.3874, 0.754], ["O", 0.9785, 0.0057, 0.63], ["N", 0.6071, 0.4277, 0.6276], ["O", 0.5629, 0.1188, 0.8251], ["Ga", 0.1523, 0.1373, 0.6497], ["Ga", 0.2477, 0.7199, 0.7049], ["O", 0.9486, 0.5149, 0.8264], ["Ga", 0.0819, 0.4163, 0.6577], ["O", 0.477, 0.5572, 0.7152], ["Ga", 0.5026, 0.1069, 0.7885], ["Ga", 0.7946, 0.1266, 0.7764], ["O", 0.2074, 0.2153, 0.7399], ["Ga", 0.7182, 0.3823, 0.7502], ["Si", 0.7737, 0.8374, 0.7728], ["Si", 0.5029, 0.5708, 0.6812], ["Ga", 0.2807, 0.8132, 0.8747], ["Ga", 0.1407, 0.6112, 0.8175], ["Ga", 0.6502, 0.1219, 0.9377], ["O", 0.5546, 0.0126, 0.7101], ["O", 0.1671, 0.836, 0.6304], ["O", 0.2169, 0.0511, 0.9113], ["N", 0.3158, 0.155, 0.632], ["O", 0.6652, 0.3659, 0.9632], ["O", 0.0075, 0.2489, 0.7627], ["Ga", 0.8406, 0.5037, 0.9492], ["O", 0.7128, 0.261, 0.8677], ["Ga", 0.3336, 0.2597, 0.8242]]}, "definitions": "The barrier for holes is the channel's valence edge less the insulator's, and that for electrons is the insulator's conduction edge less the channel's. By our own rule, the glass's valence edge passes over one filled level for every 20 anions, which in oxides usually puts it 0.2 to 0.7 eV under the highest, and with nitrogen can put it further. Its conduction edge passes over up to as many empty levels that are spread over fewer than ten atoms.", "run_times": ["r²SCAN and HSE06 on the channel's crystal (4 atoms): 11 s on 16 vCPUs (Intel Xeon).", "melt, quench and vibrations of the glass with PET-MAD, 6 runs (125 atoms): 1,916 to 2,799 s each on 4 vCPUs (AMD EPYC).", "r²SCAN relaxation of the glass in the DFT code, 6 runs (125 atoms): 270 to 774 s each on 16 vCPUs (AMD EPYC, Intel Xeon).", "levels of the glass in the DFT code, once with HSE06 and twice with dielectric-dependent PBE0, 6 runs (125 atoms): 382 to 780 s each on 16 vCPUs (AMD EPYC).", "melt and quench of the insulator on the channel with PET-MAD, 10 runs (311 atoms): 1,179 to 1,653 s each on 16 vCPUs (AMD EPYC).", "r²SCAN relaxation of the stack in the DFT code, 10 runs (401 atoms): 376 to 906 s each on 16 vCPUs (AMD EPYC, Intel Xeon)."]}